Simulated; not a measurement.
{"title": "The resistivity that dilute Ga adds to NiAl", "method": "Plane-wave PAW DFT in our DFT code, at 570 eV with a Fermi–Dirac smearing of 0.1 eV. In a small cell of 64 sites, r²SCAN relaxed each defect from one or more shaken starts with no symmetry, and the lowest end was searched for lower electronic and magnetic states in each functional but LAK, which is run without spin, and only where r²SCAN finds no moment. A moment that gains under 0.01 eV is dropped. That form, and up to two within 0.2 eV of it, were then relaxed with their symmetry held in a large cell of 216 sites at the crystal's own lattice, which chose between them. The resistivity is that of a lone defect in the infinite metal, to all orders in the large cell's self-consistent potential (on 4×4×4 k-points), and is averaged over its equivalent sites and orientations. One at.% is one defect for each 100 of the crystal's atoms. PBEsol, RPBE and LAK take the same structure, scaled to their own volume of the crystal. It's the cold, dilute limit, with no phonons, clusters or Kondo effect, and with no spin–orbit coupling unless that is named.", "our tests": "In our r²SCAN tests on about ten symmetric defects in six good metals, a denser mesh or a smearing of 0.04 eV changed the resistivity by at most 2%, and a cell of half the size by at most 4% (or 5% for one very weak scatterer). On 28 impurities' places, about twice as many fresh starts of the same kinds found nothing lower by more than about 0.01 eV, but other kinds of start often did. The functionals' spread is no bound on the error. Where H, B, C, N, O, F, P, S, Cl or Ar stands for a host atom, it was also searched from farther off that site. That found a lower form or pair at about one site in five, as their records say. Other guests had that search only in a few roomy hosts. About 600 of the searched sites also had a wider search in VASP, which led to a still lower form or pair at about 4% of them, so some of the rest probably have one too.", "lab check": "This method passed its lab check on elemental metals. The main method differed from the measured residual resistivities of 67 solutes and vacancies, in 12 elemental metals, by 30% on average, where our limit for passing is 35%. The 6 vacancies were off by a factor of 1.6 on average (5 too high), and the 12 solutes in cobalt by a factor of 1.6 on average (11 too low). The worst was a magnetic solute, too low by a factor of 4.9 in r²SCAN, but within a quarter in three other functionals. The main method differed from 6 less certain values, among them Ru's only two, by a factor of 2.3 on average. We found no measurement for Rh, Ir or a compound.", "host": {"formula": "NiAl", "structure": "CsCl type", "space group": "Pm-3m (221)", "a, b and c in r²SCAN, Å": [2.864, 2.864, 2.864]}, "defects": [{"defect": "Ga on the Ni site", "the added resistivity in the dilute limit, in µΩ·cm per at.%, as a mean over directions": {"r²SCAN": 2.55, "PBEsol": 2.45, "RPBE": 2.45, "LAK": 2.7}, "the methods' range, as % of their mean": 10, "that resistivity from the small cell, in r²SCAN": {"relaxed": 2.26, "with the host's atoms left on their sites": 3.48}, "the relaxed defect, in r²SCAN": {"nearest atoms' distances from it, Å (and those of their sites in the perfect crystal)": ["8 Al at 2.58 (2.48)", "6 Ni at 2.84 (2.86)"], "largest move of a host atom, Å": 0.1, "swelling of the crystal at a fixed number of sites, Å³, from the stress": 6.5, "Bader charge, e": -1.24, "host atoms' median Bader charges, e": {"Ni": -1.94, "Al": 1.94}}, "search": {"starts": 1}}, {"defect": "Ga on the Al site", "the added resistivity in the dilute limit, in µΩ·cm per at.%, as a mean over directions": {"r²SCAN": 0.11, "PBEsol": 0.112, "RPBE": 0.101, "LAK": 0.093}, "the methods' range, as % of their mean": 18, "that resistivity from the small cell, in r²SCAN": {"relaxed": 0.107, "with the host's atoms left on their sites": 0.108}, "the relaxed defect, in r²SCAN": {"nearest atoms' distances from it, Å (and those of their sites in the perfect crystal)": ["8 Ni at 2.48 (2.48)", "6 Al at 2.87 (2.86)"], "largest move of a host atom, Å": 0.01, "swelling of the crystal at a fixed number of sites, Å³, from the stress": 0.3, "Bader charge, e": 0.18, "host atoms' median Bader charges, e": {"Ni": -1.94, "Al": 1.94}}, "search": {"starts": 1}}], "where it sits": {"about": "Each place's energy over the lowest one's, in eV, with any host atom that it replaces returned to the crystal. Vibrations are left out, and this doesn't say how much dissolves. The energies depend on the host's chemical potentials, and are given at the two outer bounds, where one of its own point defects costs nothing. A compound that forms a second phase first can stop an eV or more short of either. A functional is left out if those defects lack it, or if in it they would form by themselves. A place that is lowest at both bounds is lowest at any composition, and otherwise these don't settle it.", "at the bound that is rich in Ni": {"on the Ni site": {"r²SCAN": 2.42, "PBEsol": 2.33, "RPBE": 2.16}, "on the Al site": {"r²SCAN": 0.0, "PBEsol": 0.0, "RPBE": 0.0}}, "at the bound that is rich in Al": {"on the Ni site": {"r²SCAN": 0.37, "PBEsol": 0.34, "RPBE": 0.35}, "on the Al site": {"r²SCAN": 0.0, "PBEsol": 0.0, "RPBE": 0.0}}, "halfway between those": {"on the Ni site": {"r²SCAN": 1.4, "PBEsol": 1.33, "RPBE": 1.26}, "on the Al site": {"r²SCAN": 0.0, "PBEsol": 0.0, "RPBE": 0.0}}}, "series": ["The resistivity of Ga in place of an atom in conductors for wiring", "The resistivity of foreign atoms on the Ni site of NiAl", "The resistivity of foreign atoms on the Al site of NiAl"], "structures, in r²SCAN": {"crystal": {"primitive vectors, Å": [[2.864, 0.0, 0.0], [0.0, 2.864, 0.0], [0.0, 0.0, 2.864]], "atoms, Å": ["Ni 0 0 0", "Al 1.432 1.432 1.432"], "supercell, in primitive vectors": [[3, 3, 3], [-3, 3, -3], [-3, -3, 3]]}, "Ga on the Ni site": {"place in the crystal, Å": [0.0, 0.0, 0.0], "nearest atoms, from there": ["Ga 0 0 0", "Al 1.492 -1.492 -1.492", "Al -1.492 1.492 1.492", "Al 1.492 1.492 1.492", "Al 1.492 1.492 -1.492", "Al 1.492 -1.492 1.492", "Al -1.492 -1.492 -1.492", "Al -1.492 -1.492 1.492", "Al -1.492 1.492 -1.492", "Ni 2.84 0 0", "Ni -2.84 0 0", "Ni 0 0 2.84", "Ni 0 0 -2.84", "Ni 0 2.84 0", "Ni 0 -2.84 0", "Ni 0 2.869 -2.869", "Ni 0 -2.869 2.869", "Ni 0 -2.869 -2.869", "Ni 2.869 2.869 0", "Ni 2.869 -2.869 0", "Ni 2.869 0 2.869", "Ni 2.869 0 -2.869", "Ni -2.869 0 2.869", "Ni -2.869 2.869 0", "Ni 0 2.869 2.869", "Ni -2.869 -2.869 0", "Ni -2.869 0 -2.869"]}, "Ga on the Al site": {"place in the crystal, Å": [1.432, 1.432, 1.432], "nearest atoms, from there": ["Ga 0 0 0", "Ni 1.433 -1.433 -1.433", "Ni 1.433 1.433 -1.433", "Ni 1.433 -1.433 1.433", "Ni -1.433 -1.433 -1.433", "Ni -1.433 -1.433 1.433", "Ni -1.433 1.433 -1.433", "Ni -1.433 1.433 1.433", "Ni 1.433 1.433 1.433", "Al 2.873 0 0", "Al -2.873 0 0", "Al 0 0 2.873", "Al 0 0 -2.873", "Al 0 2.873 0", "Al 0 -2.873 0", "Al 0 2.864 -2.864", "Al 0 -2.864 2.864", "Al 0 -2.864 -2.864", "Al 2.864 2.864 0", "Al 2.864 -2.864 0", "Al 2.864 0 2.864", "Al 2.864 0 -2.864", "Al -2.864 0 2.864", "Al -2.864 2.864 0", "Al 0 2.864 2.864", "Al -2.864 -2.864 0", "Al -2.864 0 -2.864"]}}, "run_times": ["r²SCAN relaxation of the perfect crystal in our DFT code (2 atoms): 6 s on 8 vCPUs (AMD EPYC).", "r²SCAN relaxations from several starts, without symmetry, in our DFT code, 2 runs (64 atoms): 397 to 513 s each on 16 vCPUs (Intel Xeon 6975P-C).", "r²SCAN search for lower electronic states in our DFT code, 2 runs (64 atoms): 205 to 570 s each on 16 vCPUs (AMD EPYC, Intel Xeon).", "PBEsol stresses of the perfect crystal, for its volume, in our DFT code (2 atoms): 8 s on 8 vCPUs (AMD EPYC).", "PBEsol search for lower electronic states in our DFT code, 2 runs (64 atoms): 70 to 94 s each on 16 vCPUs (AMD EPYC, Intel Xeon 6975P-C).", "RPBE stresses of the perfect crystal, for its volume, in our DFT code (2 atoms): 9 s on 8 vCPUs (AMD EPYC).", "RPBE search for lower electronic states in our DFT code, 2 runs (64 atoms): 106 to 131 s each on 16 vCPUs (Intel Xeon, Intel Xeon 6975P-C).", "r²SCAN relaxation in our DFT code, 2 runs (216 atoms): 99 to 125 s each on 16 vCPUs (Intel Xeon, Intel Xeon 6975P-C).", "r²SCAN residual resistivity in our DFT code, 6 runs (64 to 216 atoms): 27 to 388 s each on 16 vCPUs (AMD EPYC, Intel Xeon 6975P-C).", "PBEsol residual resistivity in our DFT code, 2 runs (216 atoms): 243 to 450 s each on 16 vCPUs (Intel Xeon, Intel Xeon 6975P-C).", "RPBE residual resistivity in our DFT code, 2 runs (216 atoms): 119 to 420 s each on 16 vCPUs (AMD EPYC 9R45, Intel Xeon).", "LAK stresses of the perfect crystal, for its volume, in our DFT code (2 atoms): 10 s on 8 vCPUs (AMD EPYC).", "LAK residual resistivity in our DFT code, 2 runs (216 atoms): 194 to 458 s each on 16 vCPUs (AMD EPYC, Intel Xeon).", "r²SCAN single point on the perfect supercell in our DFT code, 2 runs (64 to 216 atoms): 8 to 26 s each on 16 vCPUs (AMD EPYC).", "PBEsol single point on the perfect supercell in our DFT code (216 atoms): 20 s on 16 vCPUs (AMD EPYC).", "RPBE single point on the perfect supercell in our DFT code (216 atoms): 25 s on 16 vCPUs (AMD EPYC).", "r²SCAN stresses of the perfect crystal, for its volume, in our DFT code (2 atoms): 9 s on 8 vCPUs (AMD EPYC)."]}